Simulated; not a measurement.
{"formula": "Ni2HfGa", "space_group": "Fm-3m", "property": "a structure, formation energy and energy above competing phases from up to four learned potentials", "method": {"name": "a look by learned potentials, starting from the crystal as relaxed in r²SCAN", "program": "UPET 0.3.1; MACE 0.3.16; ASE 3.30", "run_in": "the learned potential PET-OMATPES", "as_run": ["Learned potentials relaxed the crystal again, with its symmetry kept, so the structure and all values here come from their relaxations and not from DFT's. They give no moments and no gap. This is PET-OMATPES's structure."], "in_general": "Up to four learned potentials, and not DFT, relax the crystal, its elements and its likeliest competing phases: PET-MAD 1.6 and PET-OMATPES, which learned r²SCAN, and PET-OMat and MACE-MPA-0, which learned PBE. The first that suits it gives the values. None has dispersion or tells magnetic orders apart. For nine in ten dense, nonmagnetic crystals, volume was within 1% of r²SCAN's, and energy above competing phases within 25 meV per atom. ASE relaxes each structure, and our own scripts compare their energies. A gas is taken as a solid, with a fixed correction to r²SCAN's gas in the potentials that learned that functional."}, "notes": ["potential | learned from | space group | volume (Å³ per atom) | formation energy (eV per atom) | height above the lowest mixture (meV per atom) | height above the formula's lowest other listed structure (meV per atom)", "Fixed settings of the potentials' relaxations of a crystal and its competing phases, unless a run says otherwise: BFGS moves the atoms and the cell together, in steps of up to 0.15 Å, until the forces are under 0.003 eV/Å or ten energies in a row lie within 0.04 meV per atom. It stops after 300 steps, or fewer in a cell of over 20 atoms, and has then settled only if its energy moved by under 2 meV per atom in the last fifth of those steps."], "structure": {"cell": {"a": 6.024}, "sites": [["Ni", "8c", 0.25, 0.25, 0.25], ["Hf", "4a", 0, 0, 0], ["Ga", "4b", 0.5, 0.5, 0.5]], "relaxed_in": "r²SCAN", "starting_structure": "a measured one from the Crystallography Open Database"}, "values": {"volume_in_a_learned_potential_at_its_own_relaxed_structure_in_Å³_per_atom": 13.59, "formation_energy_in_a_learned_potential_at_its_own_relaxed_structures_in_eV_per_atom": -0.565, "energy_above_competing_phases_in_a_learned_potential_at_its_own_relaxed_structures_in_meV_per_atom": 53}, "notes_on_the_results": {"notes": ["Learned potentials relaxed the crystal again, with its symmetry kept, so the structure and all values here come from their relaxations and not from DFT's. They give no moments and no gap. This is PET-OMATPES's structure.", "Relaxed Ni₂HfGa: space group Fm-3m, 4 atoms in the primitive cell, 13.59 Å³ per atom, 11.16 g/cm³", "{\"group\": \"Fm-3m\", \"cell\": {\"a\": 6.014}, \"sites\": [[\"Ni\", \"8c\", 0.25, 0.25, 0.25], [\"Hf\", \"4a\", 0, 0, 0], [\"Ga\", \"4b\", 0.5, 0.5, 0.5]]}", "Neighbours: Ni has 4 Hf at 2.60 Å, 4 Ga at 2.60 Å and 6 Ni at 3.01 Å. Hf has 8 Ni at 2.60 Å and 6 Ga at 3.01 Å. Ga has 8 Ni at 2.60 Å and 6 Hf at 3.01 Å.", "PET-OMATPES | r²SCAN | Fm-3m | 13.59 | −0.565 | 23 | 53", "PET-OMat | PBE | Fm-3m | 13.94 | −0.552 | 18 | 38", "MACE-MPA-0 | PBE | Fm-3m | 14.00 | −0.563 | 29 | 61", "Each potential's energies are on its own scale. It relaxed the elements too, and the listed phases that were likeliest to compete: 10 compounds of other formulas and one other structure of this formula. In PET-OMATPES the energy above these competing phases is 53 meV per atom, which is the height above the lowest other listed structure.", "PET-MAD is left out, since it learned from calculations without spin. Given the above, the following numbers count as no result, and can be far off. PET-MAD gave a volume of 13.64 Å³ per atom, a formation energy of −0.613 eV per atom, a height of 27 meV per atom above the lowest mixture and a height of 58 meV per atom above the formula's lowest other listed structure.", "In PET-OMATPES and PET-OMat, the lowest mixture is 60% Hf₆Ni₁₆Ga₇ (structure by analogy, space group Fm-3m), 31% HfNiGa (structure by analogy, space group P-62c) and 8% HfNi₃ (space group P6_3/mmc), by atoms. In MACE-MPA-0, it is 60% Hf₆Ni₁₆Ga₇ (structure by analogy, space group Fm-3m), 31% HfNiGa (structure by analogy, space group P-62c) and 8% HfNi₃ (from the Materials Project, space group R-3m), by atoms. In PET-MAD, it is 38% HfNi₃Ga₂ (structure by analogy, space group P6_3/mmc), 38% HfNiGa (structure by analogy, space group P-62c) and 25% HfNi₃ (from the Materials Project, space group R-3m), by atoms. In each potential, the formula's lowest other listed structure is Ni₂HfGa (from Alexandria, space group P6_3/mmc).", "Relaxing the crystal took 3 steps in PET-OMATPES (from PET-OMat's result), 3 steps in PET-OMat and 3 steps in MACE-MPA-0."]}, "run_times": {"this_calculation": ["The learned potentials MACE-MPA-0, PET-MAD, PET-OMat and PET-OMATPES, relaxation in each, 16 runs: from 15 s (4 atoms) to 50 s (29 atoms) on 4 vCPUs, summing to 7.9 min."]}}